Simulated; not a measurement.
{"property": "capture of carriers at a defect's level", "host": "bixbyite In₂O₃", "formula": "In2O3", "space_group": "Ia-3", "defect": "Ga on a site of In", "symbol": "Ga_In", "level": "(+1/0)", "lies_on": "site 1 of In's 2 kinds (6 O at a mean 2.18 Å in the crystal)", "series": ["Capture at the levels of Ga_In in bixbyite In₂O₃", "Capture at the (+1/0) level of Ga_In in bixbyite In₂O₃, alone and with a neighbouring defect", "Capture at the (+1/0) level of defects on a site of In in bixbyite In₂O₃", "Capture at the (+1/0) level of Ga on a cation's site, in several hosts"], "method": "Every value is calculated by DFT, and not measured, in our plane-wave PAW DFT code. Each is under its method's name: the screened hybrid HSE06; DD-r²SCAN, which is r²SCAN with a share of 1/ε∞ = 0.232 of unscreened exact exchange; the middle-range hybrid HISS; or plain r²SCAN, whose gap is too narrow. The cell has 160 sites, on r²SCAN's lattice, with one mean-value k-point and smooth cutoffs centred on 510 eV (HSE06 and HISS) and 540 eV (DD-r²SCAN and r²SCAN). Each charge's start came from a search of many sites, shapes and spins in r²SCAN and HSE06, on an earlier build. HSE06 relaxed those starts. To find two states that a downhill path joins, one charge's structure is then given the other charge and relaxed. Each method relaxed both states at those spins, and followed each along the line through the minima, with closed shells kept unpolarised. Lower electronic states were searched for at both minima's structures, and not at the other points. The points take a looser SCF tolerance than the default, which moved a test's energy by under 0.2 meV. Where the carrier leaves its orbital on the defect, the difference of the two curves is extended as a straight line. Levels have Kumagai and Oba's correction (Phys. Rev. B 89, 195205), and count from that method's own band edges. The ions beyond the cell are added, as a second vibration that a point charge displaces, to the relaxation energies, Huang–Rhys factors, light, barriers and cross-sections. Cross-sections follow Alkauskas, Yan and Van de Walle (Phys. Rev. B 90, 075202), on each method's anharmonic curves. All take HSE06's electron–phonon coupling with the bands within 26 meV of the edge, uncorrected for the cell's charge, and a point charge's Sommerfeld factor at HSE06's harmonic mean mass. That analysis is by our own code. There is no spin–orbit coupling, dispersion term, vibrational entropy or narrowing of the gap by vibrations.", "lab_check": {"result": "This kind missed most of the marks that were set before it was compared with measurements. Only its levels passed. The figures are HSE06's, mostly for Si, Ge and GaN, and no gate oxide or silicon nitride was checked.", "levels": "Passed in HSE06 and DD-r²SCAN, and missed in the other two. 55 of 57 were found, and missed by 0.13 eV on average (10% of the gap), and by up to 0.67. DD-r²SCAN's missed by 0.13, HISS's by 0.18 and r²SCAN's by 0.28. Differences within a host missed by 0.14 eV, which is 90% of their mean size, though those over 0.2 eV had the right sign in 93% of pairs. The only three in oxides (Ga₂O₃ and ZnO) were all about 0.4 eV too shallow (34 to 71% of their depth). HSE06's gaps of GaN and AlN are 8% too narrow, and the other hybrids' 5 to 16% too wide. Oxides' gaps may be further off.", "relaxation_energies": "Missed. 20 were too large by 0.17 eV on average (53% of the measured mean), as an offset and not a factor, and the other hybrids' were larger still. In GaN about 0.07 eV of that comes from how the measured ones are defined. Changes within a host were good to 28%, and those over 0.1 eV had the right sign in 96% of pairs. Ten phonon energies were 37% too low, largely as they leave out the ions beyond the cell.", "light": "Missed. All 16 energies were too low, by 0.45 eV on average (17%; DD-r²SCAN's missed by 12% and HISS's by 11%) and by up to 1.3 in ZnO, though changes over 0.2 eV within a host all had the right sign. Ten widths in GaN were within 11% on average, but their order was unreliable.", "cross_sections": "Missed badly. 30 of 44 got a value. The 16 that release under three times their relaxation energy were off by a median factor of 10, and by up to 10⁵. The other 14 were off by a median factor of about 6,000, and by up to 10¹⁰ or more, nearly all too low, as were all 7 at attractive centres.", "barriers": "Missed. The cross-sections' own had a value for only 11, which missed by 0.02 eV on average, or as much as their size. Of the 16 classical barriers on the curves, 8 were under 0.1 eV, and the rest were 0.12 to 2.3 eV. So a high barrier or a small cross-section here doesn't show that the real capture is slow."}, "known_error": "A random sample, of 69 levels of 25 defects, was repeated in HSE06 in a cell about twice as large, at one k-point. In gaps over 2 eV the levels moved by 0.3% of the gap on average, the relaxation energies by 1.5% of their mean and the barriers by 5% of theirs. In narrower gaps those were 1.3%, 7% and 27%, the last mostly in a few cases. Cross-sections typically moved under twofold, but at worst by over 10⁵ (in Ge). By the later, fuller set of those repeats, about one in nine distances between the minima, and one in seven Huang–Rhys factors, moved by 10% or more. Searching 26 crossings in all coordinates changed their barriers by about 20% of their mean, and lowered 5 by over 0.1 eV. In a small cell, VASP's HSE06 repeated 172 sums of the two relaxation energies to 0.3% of their mean in the wider gaps, and to 0.5% in the narrower. In one more it ended in another electronic state, and was 55% higher. A barrier that rests on an extended curve is rough. Searching 61 defects again, with three times the random moves, found a lower state at 7 of their 183 stable charges (4%).", "definitions": "Q is the mass-weighted distance along the straight line from the higher charge's minimum (x = 0) to the lower's (x = 1). A charge's relaxation energy is its energy at the other's structure above its own minimum. Its phonon energy is from the cell's curvature along Q about that minimum, and its Huang–Rhys factor counts the phonons in its relaxation. A barrier on the curves is the least classical energy at which the two states meet, with the carrier at its band's edge. Tunnelling or a crossing off the line can make a real activation energy far lower, and a repulsive centre's field adds to it. Marcus's is (released − λ)²/4λ, for the mean relaxation energy λ, where the two are within twofold. A capture is inverted if it releases more than the final charge's relaxation energy. Light's energies are vertical ones, between the level and that band's edge. They're given where they lie in the gap and both charges keep the carrier on the defect, and don't show that it glows. A width is at half height, for a Gaussian. It takes one vibration along the line for all those in the cell, and so is narrower than they would give wherever soft and stiff ones both take part. A cross-section is for direct capture by many phonons alone, into one final structure, and is the coefficient over √(3kT/m), with the density-of-states mass. It leaves out capture through excited or hydrogen-like states, other vibrations, Auger capture and light, so a real one can be far larger. The carrier is taken to be in its band, though many oxides trap holes by themselves. A host's atom between the sites, with an empty site beside it, has sometimes just swung aside by about 1 Å, with its bonds whole. A small v is a vacancy.", "notes_with_values_in_HSE06_unless_they_name_another_method": ["In this host HSE06 traps a hole with no defect, about 0.12 eV from its band's edge. So a defect binds one only by as much as its level is deeper than that.", "Some of these results are doubtful; see the notes after them."], "band_gap_eV": {"HSE06": 2.6, "DD-r²SCAN": 3.52, "HISS": 3.55, "r²SCAN": 1.67}, "level_above_valence_band_eV": {"HSE06": 0.24, "DD-r²SCAN": 0.77, "HISS": 0.73}, "distance_between_the_minima_u½Å": {"HSE06": 2.93, "DD-r²SCAN": 3.18, "HISS": 3.35}, "longest_move_of_an_atom_Å": {"HSE06": 0.21, "DD-r²SCAN": 0.24, "HISS": 0.26}, "part_of_each_relaxation_energy_from_ions_beyond_the_cell_eV": 0.22, "states": [{"charge": 1, "net_spin_μB": 1, "structure_in_HSE06": "One Ga lies on a 6-fold site of In, with 6 O at 1.97 to 2.13 Å.", "relaxation_is_a_rough_one_from_an_extended_curve_in": "HSE06, DD-r²SCAN and HISS", "relaxation_energy_eV": {"HSE06": 0.84, "DD-r²SCAN": 0.95, "HISS": 1.17}, "phonon_energy_meV": {"HSE06": 25, "DD-r²SCAN": 27, "HISS": 28}, "Huang_Rhys_factor": {"HSE06": 28.0, "DD-r²SCAN": 30.0, "HISS": 37.0}}, {"charge": 0, "net_spin_μB": 0, "structure_in_HSE06": "One Ga lies on a 6-fold site of In, with 6 O at 2.05 Å.", "relaxation_energy_eV": {"HSE06": 1.19, "DD-r²SCAN": 1.36, "HISS": 1.48}, "phonon_energy_meV": {"HSE06": 33, "DD-r²SCAN": 33, "HISS": 34}, "Huang_Rhys_factor": {"HSE06": 33.0, "DD-r²SCAN": 37.0, "HISS": 41.0}}], "electron_capture": {"reaction": "Ga_In(+1) + e⁻ → Ga_In(0)", "centre": "attractive", "energy_released_eV": {"HSE06": 2.36, "DD-r²SCAN": 2.75, "HISS": 2.82}, "Marcus's_barrier_eV": {"HSE06": 0.45, "DD-r²SCAN": 0.55, "HISS": 0.42}, "emitted_light_eV": {"HSE06": 1.17, "DD-r²SCAN": 1.39, "HISS": 1.33}, "its_width_at_0_K_eV": {"HSE06": 0.52, "DD-r²SCAN": 0.53, "HISS": 0.54}, "doubts_on_the_cross_section": "An attractive centre often captures much faster through its hydrogen-like states.", "direct_multiphonon_cross_section_at_300_K_cm²": {"HSE06": 5.1e-18, "DD-r²SCAN": 3.6e-19, "HISS": 7.7e-19}, "its_range_among_the_hybrids_in_decades": 1.2, "in_HSE06": {"coupling_eV_per_u½Å": 0.021, "coupling_taken_at": "Ga_In(+1)", "Sommerfeld_factor_at_300_K": 7.3, "coefficient_at_300_K_cm³_per_s": 1.3e-10, "cross_section_cm²": {"150 K": 6.5e-19, "450 K": 1.9e-17}, "its_activation_energy_near_300_K_eV": 0.09}}, "hole_capture": {"reaction": "Ga_In(0) + h⁺ → Ga_In(+1)", "centre": "neutral", "energy_released_eV": {"HSE06": 0.24, "DD-r²SCAN": 0.77, "HISS": 0.73}, "barrier_rests_on_an_extended_curve_in": "HSE06, DD-r²SCAN and HISS", "barrier_on_the_curves_eV": {"DD-r²SCAN": 0.01, "HISS": 0.05}, "Marcus's_barrier_eV": {"HSE06": 0.15, "DD-r²SCAN": 0.03, "HISS": 0.07}, "absorbed_light_that_frees_the_carrier_eV": {"HSE06": 1.43, "DD-r²SCAN": 2.13, "HISS": 2.21}, "direct_multiphonon_cross_section_at_300_K_cm²": {"HSE06": 5e-17, "DD-r²SCAN": 4.7e-15, "HISS": 9.1e-16}, "its_range_among_the_hybrids_in_decades": 2.0, "in_HSE06": {"coupling_eV_per_u½Å": 0.01, "coupling_taken_at": "Ga_In(+1)", "Sommerfeld_factor_at_300_K": 1.0, "coefficient_at_300_K_cm³_per_s": 2.6e-10, "cross_section_cm²": {"150 K": 7.4e-18, "450 K": 1.2e-16}, "its_activation_energy_near_300_K_eV": 0.06}}, "agreement_between_methods": {"the_level_lies": {"in the gap's lower half": "HSE06, DD-r²SCAN and HISS"}, "the_lower_barrier_on_the_curves_is": {"the hole's": "HSE06, DD-r²SCAN and HISS"}, "the_electron's_capture_is": {"inverted": "HSE06, DD-r²SCAN and HISS"}, "the_hole's_capture_is": {"not inverted": "HSE06, DD-r²SCAN and HISS"}, "range_of_λ_among_the_hybrids_as_percent_of_its_mean": 27}, "atoms_in_HSE06": {"orbital_that_takes_the_carrier": "By Löwdin's projections at x = 0.5 and one k-point, which can make like atoms differ, it has 50% on O6 (mostly p), 13% on O7 (mostly p) and 11% on O3 (mostly p), and 6% on the half of the atoms that is furthest from the defect.", "bonds_and_near_distances_that_change_most_Å_from_+1_to_0": ["O6–In2 2.540 → 2.225", "O6–In1 2.338 → 2.225", "O3–In3 2.261 → 2.156", "In5–O7 2.319 → 2.221", "O1–Ga1 1.967 → 2.051", "O6–Ga1 2.131 → 2.051"], "columns": "atom | place at x = 0, in Å from the defect's middle | move to x = 1, in Å | moments at x = 0 and 1, in μB | Bader charges likewise", "nearest_atoms": ["Ga1 | 0.00 0.00 0.00 | 0.10 -0.06 0.04 | 0.00 0.00 | 2.01 2.01", "O1 | -1.21 0.82 -1.31 | 0.02 -0.01 0.02 | 0.00 0.00 | -1.32 -1.32", "O2 | -0.80 1.29 1.32 | 0.03 -0.01 0.02 | 0.01 0.00 | -1.31 -1.32", "O3 | 0.99 -1.38 -1.11 | -0.02 -0.01 -0.14 | 0.08 0.00 | -1.28 -1.32", "O4 | -1.24 -1.35 0.92 | 0.00 0.00 0.00 | 0.00 0.00 | -1.31 -1.32", "O5 | 1.41 1.25 -0.82 | 0.02 -0.01 -0.01 | 0.00 0.00 | -1.31 -1.32", "O6 | 1.29 -0.78 1.50 | 0.09 -0.14 -0.12 | 0.71 0.00 | -0.88 -1.32", "In1 | 0.04 -2.62 2.23 | 0.08 0.06 -0.03 | 0.00 0.00 | 1.97 1.97", "In2 | 2.67 -2.28 -0.03 | -0.07 0.07 0.05 | 0.01 0.00 | 1.95 1.97", "In3 | 0.09 -2.58 -2.80 | 0.00 0.01 -0.02 | 0.00 0.00 | 1.97 1.97", "O7 | 1.43 0.85 3.63 | 0.01 0.06 0.08 | 0.12 0.00 | -1.26 -1.31", "In4 | 3.07 -0.02 2.60 | -0.11 -0.03 -0.04 | 0.00 0.00 | 1.97 1.97", "In5 | 2.64 2.14 5.13 | -0.01 0.00 0.00 | 0.00 0.00 | 1.97 1.97"]}, "curves_in_HSE06": {"columns": "x | Q in u½Å | the cell's energy in eV above its own minimum, of Ga_In(+1) | of Ga_In(0). Brackets mark a point that the curve leaves out, as one charge's electrons are changing their state there or before it, and a dash one that wasn't obtained.", "points": ["-1.88 | -5.51 | 2.603 | (6.425)", "-1.39 | -4.08 | 1.404 | (4.833)", "-0.93 | -2.72 | 0.610 | 3.298", "-0.49 | -1.44 | 0.165 | 2.053", "0.00 | 0.00 | 0.000 | 0.969", "0.25 | 0.73 | 0.038 | 0.561", "0.50 | 1.47 | 0.137 | 0.257", "0.75 | 2.20 | (0.262) | 0.067", "1.00 | 2.93 | (0.306) | 0.000", "1.37 | 4.01 | (0.455) | 0.158", "1.70 | 5.00 | (0.907) | 0.628", "2.02 | 5.94 | (1.696) | 1.436", "2.33 | 6.84 | (2.887) | 2.648"]}, "host_crystal": {"primitive_cell_Å": ["5.0785 5.0785 5.0785", "5.0785 -5.0785 -5.0785", "-5.0785 5.0785 -5.0785"], "supercell_matrix": [[-1, 1, 0], [-1, -1, -2], [-1, -2, -1]], "nearest_image_Å": 14.4, "means_over_directions_in_r²SCAN": {"optical_permittivity": 4.31, "static_permittivity": 10.5, "mean_longitudinal_optical_phonon_meV": 70}, "masses_of_one_band_and_valley_in_HSE06": {"electron": {"density_of_states": 0.22, "harmonic_mean": 0.22}, "hole": {"density_of_states": 5.0, "harmonic_mean": 4.4}}}, "notes_on_the_results": {"notes_with_values_in_HSE06_unless_they_name_another_method": ["In r²SCAN a carrier spread over the cell on relaxing, so there are no values.", "With no defect, this host traps two holes in HSE06 as an O–O bond, and this level is little deeper than that, if at all. "]}, "run_times": ["HSE06 relaxation and search for lower electronic states in our DFT code, 3 runs (160 atoms): 21 to 37 s each on one H200.", "HSE06 in our DFT code: both charges' relaxations, the points of both curves, and the searches for lower electronic states (160 atoms): 254 s on one H200.", "HSE06 relaxation of the perfect supercell, and band edges in the primitive cell, in our DFT code (160 atoms): 18 s on one H200.", "HSE06 electron–phonon couplings with the band edges in our DFT code (160 atoms): 169 s on one H200.", "DD-r²SCAN in our DFT code: both charges' relaxations, the points of both curves, and the searches for lower electronic states (160 atoms): 307 s on one H200.", "DD-r²SCAN relaxation of the perfect supercell, and band edges in the primitive cell, in our DFT code (160 atoms): 17 s on one H100.", "HISS in our DFT code: both charges' relaxations, the points of both curves, and the searches for lower electronic states (160 atoms): 334 s on one H200.", "HISS relaxation of the perfect supercell, and band edges in the primitive cell, in our DFT code (160 atoms): 38 s on one H200.", "r²SCAN in our DFT code: both charges' relaxations, the points of both curves, and the searches for lower electronic states (160 atoms): 1,886 s on 32 vCPUs (Intel Xeon).", "r²SCAN relaxation of the perfect supercell, and band edges in the primitive cell, in our DFT code (160 atoms): 28 s on 32 vCPUs (AMD EPYC)."]}